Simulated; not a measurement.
{"formula": "MoN", "space_group": "P6_3/mmc", "property": "surface energy and work function", "of": {"face": "(0 0 0 1)", "terminations": ["N, with Mo at 1.42 Å beneath it as cut", "Mo, with N at 1.42 Å beneath it as cut"]}, "method": {"name": "r²SCAN on a slab", "program": "dft", "known_error": "In our r²SCAN tests, work functions were 0.2 eV too low on average and up to 0.7 (37 faces of 16 crystals), and five elements' mean surface energies within 21% of measurement; compounds' are untested."}, "notes": ["The surface stress is rough: in our test on one face of a metal, it went from 0.8 to 1.9 N/m with the mesh and the thickness.", "The cut breaks 42.7 Mo–N (2.17 Å) and 14.2 Mo–Mo (2.84 Å) bonds per nm², for the two new faces together.", "The slab's two sides differ, so its energy and stress are their means, and any pair of numbers is in the order of the terminations.", "The slab is bare and stoichiometric. A learned potential (PET-OMat) chose its cut and starting positions, from which r²SCAN relaxed it, with its middle held. A reconstruction may have been missed, and no other thickness was tried.", "The remaining notes are on the crystal's structure and ground state.", "A measured crystal that otherwise matches it is reported with a distortion to a lower symmetry, which the calculated one lacks."], "caution": "The crystal's structure or ground state is in some doubt; see the notes after the results.", "structure": {"cell": {"a": 2.847, "c": 5.673}, "sites": [["Mo", "2a", 0, 0, 0], ["N", "2c", "1/3", "2/3", 0.25]], "relaxed_in": "r²SCAN", "starting_structure": "a calculated one from the Materials Project", "slab": {"atoms": 12, "thickness_A": 17.0, "surface_cell": {"a": 2.85, "b": 2.85, "gamma": 120.0}}}, "values": {"mean_surface_energy_J_per_m2": 3.34, "work_function_eV": [6.85, 4.82], "mean_tensile_surface_stress_averaged_over_directions_N_per_m": -2.1, "outer_atoms_move_out_from_slab_middle_A": [{"N": -0.27}, {"Mo": -0.05}]}, "measured": ["Measured on MoN (phase not stated): work function 5.33 eV (capacitor top electrode material)."], "ground_state": {"method": "r²SCAN", "program": "dft", "energy_above_hull_meV_per_atom": 60, "magnetic_order": "none"}, "notes_on_the_results": {"notes": ["Another cut of this face gives 2.72 J/m².", "The remaining notes are on the crystal's structure and ground state.", "Another structure of this formula, a measured one (COD 1532798) in space group P6_3mc, lies 27 meV per atom below the crystal."]}, "run_times": {"this_property": ["The learned potential PET-OMat, screening and relaxations of candidate slabs, 3 runs (at most 112 atoms): from 23 s (1 face) to 2.0 min (13 faces) on 16 vCPUs (Intel Xeon), summing to 3.2 min.", "r²SCAN relaxation in a fixed cell, 5 runs (cell with vacuum): from 23 s (12 atoms, 169 k-points, 5 steps) to 8.0 min (28 atoms, 78 k-points, 16 steps) on 16 vCPUs, summing to 19 min.", "r²SCAN single point, 5 runs: from 18 s (8 atoms, 2,508 k-points) to 70 s (56 atoms, 95 k-points, cell with vacuum) on 16 vCPUs, summing to 3.3 min.", "r²SCAN single point, 5 runs: from 5 s (4 atoms, 4,332 k-points) to 89 s (8 atoms, 2,755 k-points) on 4 vCPUs (Intel Xeon), summing to 3.1 min.", "Together these used 6.9 vCPU-hours.", "These runs were for 5 cuts of its faces together."]}}